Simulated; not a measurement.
{"formula": "Ba2CaSb2", "space_group": "P2_1/c", "property": "Bader charges", "method": {"name": "r²SCAN+rVV10, with Bader's analysis of the density", "program": "our DFT code", "known_error": "In our tests on over 100 crystals, our DFT code's and VASP's mean charges of an element differed by 0.01 e in the median, and by about 0.3 e at most, in perchlorates, where our DFT code's match a calculation with all the electrons."}, "notes": ["Sites are numbered by element in the order of the structure's list, and are given only where an element's atoms differ by 0.05 e or more.", "A Bader charge is not an oxidation state: in a salt it's usually smaller, and in an alloy it also counts how the atoms share the space.", "Our own script averages the atoms' charges, and gives any maximum of the density on a bond between two like atoms of a non-metal or metalloid to those atoms.", "The values leave out spin–orbit coupling.", "The remaining notes are on the crystal's structure and ground state.", "The gap in r²SCAN+rVV10 is typically 20 to 30% too narrow, by our tests."], "values": {"mean_charges_e": {"Ba": 1.31, "Ca": 1.34, "Sb": -1.98}, "charges_of_unlike_sites_e": {"Sb1": -1.94, "Sb2": -2.02}, "mean_basin_volumes_Å3": {"Ba": 33.1, "Ca": 16.1, "Sb": 62.2}}, "structure": {"cell": {"a": 10.705, "b": 8.904, "c": 8.727, "beta": 96.34}, "sites": [["Ba", "4e", 0.0776, 0.2302, 0.0259], ["Ba", "4e", 0.3302, 0.6836, 0.9704], ["Ca", "4e", 0.3755, 0.0986, 0.8452], ["Sb", "4e", 0.128, 0.5638, 0.2428], ["Sb", "4e", 0.3932, 0.0912, 0.205]], "relaxed_in": "r²SCAN+rVV10", "starting_structure": "a calculated one from the Alexandria database"}, "ground_state": {"method": "r²SCAN+rVV10", "program": "our DFT code", "energy_above_hull_meV_per_atom": 14, "magnetic_order": "none"}, "run_times": {"this_property": ["Our DFT code, r²SCAN+rVV10 single point with Bader charges (20 atoms, 54 k-points): 25 s on 16 vCPUs (AMD EPYC)."]}}